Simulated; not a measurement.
{"formula": "Y3Ir4Sn4", "space_group": "Immm", "property": "Mössbauer parameters", "of": {"nucleus": "119Sn"}, "method": {"name": "r²SCAN", "program": "dft", "known_error": "In our tests its isomer shifts missed 27 measured ones by 0.12 mm/s on average, and its splittings were typically a quarter off, and too large for tin(II)."}, "notes": ["The parameters are for atoms at rest. Velocities are for the γ ray of 23.87 keV. The splitting has the sign of eQVzz, for the excited level's tabulated quadrupole moment Q of −132 mb (Stone, IAEA, INDC(NDS)-0833, 2021). A site's number counts its element's sites in the structure's order.", "The isomer shift is against CaSnO₃ or SnO₂, from the density at the nucleus by a straight line that is fitted to the measured shifts of 27 sites. How well it ranks similar crystals hasn't been tested.", "Spin–orbit coupling is left out, which can move the gradients at and beside Ir and Sn. In our tests it moved some heavy elements' by next to nothing, and Bi's in Bi₂Se₃ by over half."], "structure": {"cell": {"a": 3.861, "b": 4.58, "c": 26.906}, "sites": [["Y", "2a", 0, 0, 0], ["Y", "4j", 0.5, 0, 0.3546], ["Ir", "4i", 0, 0, 0.2565], ["Ir", "4j", 0.5, 0, 0.0958], ["Sn", "4i", 0, 0, 0.4478], ["Sn", "4j", 0.5, 0, 0.1921]], "relaxed_in": "r²SCAN", "starting_structure": "a guess, made by putting other elements into a known structure and scaling its cell"}, "values": {"sites": {"Sn1": {"isomer_shift_mm_per_s": 1.73, "quadrupole_splitting_mm_per_s": 2.13, "Vzz_1e21_V_per_m2": -24.2, "asymmetry": 0.61, "Vzz_axis": "along b"}, "Sn2": {"isomer_shift_mm_per_s": 1.46, "quadrupole_splitting_mm_per_s": 1.04, "Vzz_1e21_V_per_m2": -11.5, "asymmetry": 0.73, "Vzz_axis": "along c (towards a neighbouring Ir)"}}, "mean_isomer_shift_mm_per_s": 1.6}, "ground_state": {"method": "r²SCAN", "program": "dft", "energy_above_hull_meV_per_atom": 196, "magnetic_order": "none"}, "notes_on_the_results": {"notes": ["By Löwdin's projections, Sn1's valence shell holds 1.33 s and 3.00 p electrons, of which the p orbital along the axis of Vzz holds 1.13 electrons, and the two across it 0.94 each on average; Sn2's valence shell holds 1.34 s and 2.92 p electrons, of which the p orbital along the axis of Vzz holds 1.01 electrons, and the two across it 0.95 each on average. These counts move charge from anions to cations, so they compare only between sites with like neighbours, and to about 0.03 electron. In our tests an imbalance of under 0.2 electron followed the gradient poorly. In a few test crystals an s electron was worth about +3.6 mm/s of shift, and a p electron −0.4."]}, "run_times": {"this_property": ["r²SCAN single point with electric field gradients (11 atoms, 784 k-points): 15 s on 16 vCPUs (AMD EPYC).", "r²SCAN single point with electric field gradients (11 atoms, 392 k-points): 31 s on 4 vCPUs (AMD EPYC).", "r²SCAN single point (11 atoms, 392 k-points): 46 s on 4 vCPUs (AMD EPYC).", "Together these used 9.1 vCPU-minutes."]}}